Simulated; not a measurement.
{"formula": "Pd2PtAg", "space_group": "Cmmm", "property": "phonon-limited electrical resistivity", "method": {"name": "Harmonic phonons and their coupling to the electrons by linear response in PBEsol, with spin–orbit coupling, and then the Boltzmann equation, whose result our own script scales to the converged plasma energy", "program": "dft", "known_error": "In our tests on 16 heavy metals it gave 0.6 to 1.3 times the measured resistivities, and typically 0.85 times."}, "notes": ["Pd and Pt are ordered here on sites with like surroundings, over which a real sample may mix them at random. The resistivity is the ordered model's. Scattering by disorder is left out, and can far outweigh the phonons', so the disordered alloy's may be many times higher.", "The mesh of phonons stands for a supercell 11 Å wide. The electrons' smearing of 0.4 eV, with which the phonons were calculated, can hide a weak charge-density wave. For the sums over the Fermi surface, the phonons and their coupling were interpolated onto a much denser mesh.", "The resistivity that is given without an axis is the inverse of the conductivity's mean over directions, the mean free path is a mean too, and the plasma energy a root mean square.", "Spin fluctuations are left out, and if they are strong here they would add to the resistivity.", "In our tests on 19 superconductors, which were without spin–orbit coupling, λ in PBEsol missed the value inferred from experiment by a factor of 1.4 on average.", "It's in PBEsol since we don't run r²SCAN's linear response with spin–orbit coupling."], "caution": "Some of these results are doubtful; see the notes after them.", "values": {"resistivity_300K_microohm_cm": 9.6, "resistivity_by_axis_300K_microohm_cm": {"a": 10, "b": 12, "c": 7.9}, "resistivity_rise_300K_percent_per_K": 0.35, "resistivity_77K_microohm_cm": 1.7, "resistivity_of_8nm_wire_along_best_of_three_axes_300K_microohm_cm": 12, "current_weighted_mean_free_path_300K_nm": 8.8, "drude_lifetime_300K_fs": 16, "electronic_thermal_conductivity_by_wiedemann_franz_300K_W_per_m_K": 76, "plasma_energy_eV": 5.7, "plasma_energy_by_axis_eV": {"a": 5.2, "b": 5.2, "c": 6.5}, "root_mean_square_fermi_speed_1e6_m_per_s": 0.43, "states_of_both_spins_at_fermi_level_per_eV_per_atom": 1.0, "electron_phonon_coupling_lambda": 0.25, "transport_electron_phonon_coupling": 0.27, "phonon_energy_below_which_half_of_the_transport_coupling_lies_meV": 14, "phonon_energy_below_which_half_of_the_resistivity_at_77K_lies_meV": 13}, "structure": {"cell": {"a": 5.629, "b": 7.932, "c": 2.767}, "sites": [["Pd", "4e", 0.25, 0.25, 0], ["Pt", "2c", 0.5, 0, 0.5], ["Ag", "2d", 0, 0, 0.5]], "relaxed_in": "r²SCAN", "starting_structure": "a calculated one, made by putting other elements into a structure from the Materials Project or the Crystallography Open Database and relaxing it with the learned potential PET-OMat"}, "ground_state": {"method": "r²SCAN", "program": "dft", "energy_above_hull_meV_per_atom": 0, "magnetic_order": "none"}, "notes_on_the_results": {"notes": ["The values aren't for the structure given, but for the one to which it relaxes again in PBEsol without spin–orbit coupling, where its volume is 2.5% smaller.", "In μΩ cm, the resistivity is 1207 times the transport coupling, λ_tr, over the square of the plasma energy in eV, times 0.97 for how fully 300 K excites the phonons, and times 0.97 for the rest: the current favours the states that scatter least, and the bands change within kT of the Fermi level. The rise with temperature and the value at 77 K are by Ziman's formula, which at 77 K lay 10 to 80% above the full Boltzmann equation in our tests.", "The wire is a square one along c, the best of three directions at right angles, whose walls scatter every electron diffusely. Wires in other directions may differ: in our two tests on cubic metals, they gave up to 7% more in NiAl, and about twice as much in ReO₃.", "The mean free path isn't scaled to the converged plasma energy, and its convergence with the mesh for the Fermi surface wasn't checked. With an eighth of the points on the mesh for the Fermi surface, the resistivity comes out 3% lower, and changes by up to 3% along single directions, and the wire's differs by 2%. The full mesh's density of states is within 3% of the converged one. The phonons' own mesh wasn't refined. At q = (0, 0, 0.5), q = (0, 1, 0.5) and q = (0.5, 0.5, 0) in the reciprocal axes of the cell that is given, where a distortion would double the primitive cell, the phonons are merely interpolated, so an instability there could be missed."]}, "run_times": {"this_property": ["PBEsol single point (4 atoms, 128 k-points): 7 s on 4 vCPUs (Intel Xeon).", "PBEsol relaxation (4 atoms, 600 k-points, 5 steps): 17 s on 4 vCPUs (Intel Xeon).", "PBEsol relaxation (4 atoms, 3,456 k-points, 5 steps): 13 s on 16 vCPUs (Intel Xeon).", "PBEsol+SOC DFPT electron–phonon coupling with its ground state, Boltzmann resistivity and Eliashberg equations (4 atoms, 648 k-points, 24-point q-mesh, 12,288-point fine k- and q-mesh): 1.8 h on 60 vCPUs (Intel Xeon).", "Together these used 105 vCPU-hours."]}}